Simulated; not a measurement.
{"formula": "CePt2", "space_group": "Fd-3m", "property": "a calculation that gave no result", "of": "relaxed structure and ground state", "method": {"name": "vdW-DF2", "program": "VASP 6.6.1", "in_general": "The crystal is relaxed with density functional theory in VASP, a plane-wave PAW code, using vdW-DF2, a nonlocal van der Waals functional, with spin. DFT starts from a learned potential's guess (PET-MAD or PET-OMat) where that lies near the starting structure, and from the starting structure too where the guess goes far. A few collinear magnetic orders are tried wherever a moment survives, and the relaxation keeps the starting symmetry unless such an order lowers it. All this is at 0 K, for perfectly ordered crystals, without zero-point energy, spin–orbit coupling or a Hubbard U. VASP gives the energies, forces and stresses, and our own optimiser moves the atoms and the cell, with the stress corrected for the finite cutoff."}, "notes": ["Its times may leave out other runs that it had begun."], "structure": {"relaxed_in": null, "starting_structure": "a calculated one from the Materials Project", "before_relaxation": {"space_group": "Fd-3m", "origin_choice": 2, "cell": {"a": 7.762}, "sites": [["Ce", "8a", 0.125, 0.125, 0.125], ["Pt", "16d", 0.5, 0.5, 0.5]]}}, "notes_on_the_results": {"notes": ["The electrons settled in another state when the bands were calculated."]}, "run_times": {"this_calculation": ["VASP, vdW-DF2 single point, 11 runs: from 2.5 min (6 atoms, 6×6×6 k-mesh, light settings) to 1.8 h (12 atoms, 245 k-points, spin-polarised) on 16 vCPUs, summing to 4.0 h.", "The learned potential PET-OMat, finite-difference Hessian to precondition DFT's relaxation, 3 runs: from 9 s (12 atoms) to 12 s (6 atoms) on 4 vCPUs (AMD EPYC), summing to 31 s.", "VASP, vdW-DF2 relaxation, 3 runs: from 6.6 min (6 atoms, 6×6×6 k-mesh, 4 steps) to 1.8 h (12 atoms, 245 k-points, spin-polarised, 4 steps) on 16 vCPUs, summing to 2.1 h.", "VASP, vdW-DF2 single point with band energies, 3 runs (12 atoms, 245 k-points, bands at 66 k-points, spin-polarised): 37 min to 2.4 h each on 16 vCPUs (AMD EPYC), summing to 4.9 h.", "Together these used 176 vCPU-hours."]}}